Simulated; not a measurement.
{"formula": "AuTi2S4", "space_group": "Fd-3m", "property": "Mössbauer parameters", "of": {"nucleus": "197Au"}, "method": {"name": "r²SCAN", "program": "dft", "known_error": "In our tests on ten salts, and no alloy, its splittings missed the measured ones by 0.4 mm/s on average, and by as much where they were small."}, "notes": ["The parameters are for atoms at rest. They are calculated with harder PAW data than usual. Velocities are for the γ ray of 77.3 keV.", "The hyperfine field rests on the calculated magnetic order, leaves out its orbital and dipolar parts, which can be as large, and isn't given as a value. It has hardly been tested at this nucleus, and may be several times off.", "The values leave out spin–orbit coupling.", "The remaining notes are on the crystal's structure and ground state.", "Without a U, r²SCAN can turn an insulating sulfide or selenide with moments into a metal, as r²SCAN did GaV₄S₈ in our tests, though most such metals had no gap in HSE06 either."], "caution": "The crystal's structure or ground state is in some doubt; see the notes after the results.", "values": {"sites": {"Au": {"isomer_shift_mm_per_s": null, "quadrupole_splitting_mm_per_s": 0, "contact_hyperfine_field_T": null}}}, "structure": {"origin_choice": 2, "cell": {"a": 10.26}, "sites": [["Au", "8a", 0.125, 0.125, 0.125], ["Ti", "16d", 0.5, 0.5, 0.5], ["S", "32e", 0.2607, 0.2607, 0.2607]], "relaxed_in": "r²SCAN", "starting_structure": "a guess, made by putting other elements into another crystal's structure, and relaxing or resizing it with learned potentials"}, "ground_state": {"method": "r²SCAN", "program": "dft", "energy_above_hull_meV_per_atom": 88, "magnetic_order": "ferromagnetic"}, "notes_on_the_results": {"notes": ["At Au the isomer shift comes out as −1.33 mm/s.", "At Au the calculation gives a contact hyperfine field of +51.9 T, counted as positive along the crystal's net spin moment.", "By Löwdin's projections, Au's d orbitals hold 9.66 electrons. These counts move charge from anions to cations, so they compare only between sites with like neighbours, and to about 0.03 electron.", "The isomer shift is against a source in Pt, from the density at the nucleus by a straight line that is fitted to the measured shifts of 12 sites. It misses those by nearly a fifth of their range, so the shift isn't given as a value.", "The remaining notes are on the crystal's structure and ground state.", "DFT often gives a metal weak moments that the real one lacks, so this one's may not be real."]}, "run_times": {"this_property": ["r²SCAN single point with electric field gradients (14 atoms, 9×9×9 k-mesh, spin-polarised, 800 eV cutoff): 28 s on 16 vCPUs (AMD EPYC).", "r²SCAN single point with electric field gradients (14 atoms, 7×7×7 k-mesh, spin-polarised, 800 eV cutoff): 70 s on 4 vCPUs (AMD EPYC).", "r²SCAN single point (14 atoms, 8×8×8 k-mesh, spin-polarised): 28 s on 16 vCPUs (Intel Xeon).", "Together these used 20 vCPU-minutes."]}}